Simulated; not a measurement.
{"formula": "Ni6PtCu5", "space_group": "Immm", "property": "relaxed structure and formation energy", "method": {"name": "r²SCAN", "program": "dft", "known_error": "On magnetic metals in our tests, it missed measured formation enthalpies by 0.08 eV per atom and volumes by 2% on average. Its competing phases and elements may have used any of our builds. Put on one zero, their energies agreed within 0.13 meV per atom in nine of ten, but about one magnetic run in fifty ended in another state."}, "notes": ["A learned potential took the relaxation's first steps, and DFT finished it. No distortion of lower symmetry was looked for, except any that an order of spins or orbitals brings, so the crystal may be unstable against one.", "The values with spin–orbit coupling rest on a further run, with no atom moved and the spins started along c. All the others leave it out.", "The hull is built from a list of measured and predicted phases of these elements, in the same method. Most of those were relaxed by a learned potential and then loosely by DFT, which in a few left the potential's cell as it was.", "In our tests the cohesive energies of 22 transition metals missed by 0.4 eV per atom on average, and a compound carries its elements' errors in proportion.", "The states at the Fermi level are averaged over about 0.1 eV.", "A label such as Ni1 counts that element's sites, in the structure's order.", "The formation energy is relative to ferromagnetic fcc Ni, fcc Pt and fcc Cu.", "Our list of phases has no other structure of this formula, so none was compared.", "r²SCAN can give a metal moments that are too large, or that the real one lacks, and can choose the wrong order."], "structure": {"cell": {"a": 3.552, "b": 7.152, "c": 10.672}, "sites": [["Ni", "4g", 0, 0.2548, 0], ["Ni", "8l", 0, 0.2482, 0.3317], ["Pt", "2b", 0, 0.5, 0.5], ["Cu", "2c", 0.5, 0.5, 0], ["Cu", "4i", 0, 0, 0.1721], ["Cu", "4j", 0.5, 0, 0.3344]], "relaxed_in": "r²SCAN", "before_relaxation": {"source": "a calculated one from the Alexandria database", "space_group": "Immm", "cell": {"a": 3.6, "b": 7.245, "c": 10.773}, "sites": [["Ni", "4g", 0, 0.2538, 0], ["Ni", "8l", 0, 0.2481, 0.3321], ["Pt", "2b", 0, 0.5, 0.5], ["Cu", "2c", 0.5, 0.5, 0], ["Cu", "4i", 0, 0, 0.1719], ["Cu", "4j", 0.5, 0, 0.3345]]}}, "values": {"formation_energy_eV_per_atom": 0.03, "energy_above_hull_meV_per_atom": 85, "cohesive_energy_eV_per_atom": 4.39, "band_gap_eV": 0.0, "states_at_fermi_level_per_eV_per_atom": 0.85, "unenhanced_sommerfeld_coefficient_mJ_per_K2_per_mol_of_atoms": 2.0, "density_g_per_cm3": 10.59, "volume_Å3_per_atom": 11.3, "magnetic_order": "ferromagnetic", "kind_of_order_is_decided_in_this_method": true, "net_moment_μB_per_formula_unit": 3.18, "formation_energy_with_spin_orbit_eV_per_atom": 0.029, "band_gap_with_spin_orbit_eV": 0.0, "states_at_fermi_level_with_spin_orbit_per_eV_per_atom": 0.86, "dimensions_of_bonding": 3, "is_polar": false, "nearest_neighbours_Å": {"Ni–Cu": 2.46, "Cu–Cu": 2.48, "Ni–Pt": 2.54}, "neighbours": {"Ni1": "6 Cu (2 at 2.49, 2 at 2.50 and 2 at 2.59 Å), 4 Ni at 2.53 Å and 2 Pt at 2.54 Å [cuboctahedron]", "Ni2": "7 Cu (1 at 2.46, 2 at 2.51 and 4 at 2.53 Å), 4 Ni (2 at 2.49 and 2 at 2.53 Å) and 1 Pt at 2.54 Å [cuboctahedron]", "Pt": "8 Ni at 2.54 Å and 4 Cu at 2.55 Å [cuboctahedron]", "Cu1": "8 Ni (4 at 2.50 and 4 at 2.53 Å) and 4 Cu at 2.51 Å [cuboctahedron]", "Cu2": "8 Ni (2 at 2.46, 4 at 2.53 and 2 at 2.59 Å), 2 Cu at 2.48 Å and 2 Pt at 2.55 Å [cuboctahedron]", "Cu3": "4 Cu (2 at 2.48 and 2 at 2.51 Å) and 8 Ni (2 at 2.49, 4 at 2.51 and 2 at 2.53 Å) [cuboctahedron]"}, "shortest_distances_of_other_pairs_Å": {"Pt–Pt": 3.55}, "lowest_mixture_of_other_formulas": [{"formula": "Ni", "share_of_atoms": 0.5}, {"formula": "PtCu7", "space_group": "Fm-3m", "share_of_atoms": 0.333, "formation_energy_eV_per_atom": -0.088, "structure_is_from": "Alexandria"}, {"formula": "PtCu3", "space_group": "Pm-3m", "share_of_atoms": 0.167, "formation_energy_eV_per_atom": -0.158, "structure_is_from": "the Materials Project"}], "energy_above_that_mixture_meV_per_atom": 85}, "run_times": {"relaxation_and_ground_state": ["The learned potential PET-OMat, first guess at the structure, which DFT may not use (12 atoms): 8 s on 4 vCPUs (AMD EPYC).", "r²SCAN single point, 2 runs (12 atoms): 20 s (80 k-points, spin-polarised) and 27 s (324 k-points, light settings) on 4 vCPUs.", "r²SCAN single point, 18 runs (spin-polarised): from 13 s (12 atoms, 432 k-points, light settings) to 93 s (24 atoms, 216 k-points, light settings) on 16 vCPUs, summing to 12 min.", "r²SCAN relaxation, 3 runs (spin-polarised, 5 steps): from 23 s (12 atoms, 288 k-points) to 50 s (24 atoms, 162 k-points) on 16 vCPUs (Intel Xeon), summing to 1.9 min.", "r²SCAN single point, 2 runs (24 atoms, 216 k-points, spin-polarised, light settings): 5.0 to 6.7 min each on 16 vCPUs (Intel Xeon).", "r²SCAN single point with band energies (12 atoms, 768 k-points, bands at 263 k-points, spin-polarised): 37 s on 16 vCPUs (Intel Xeon).", "r²SCAN single point with density of states (12 atoms, 135 k-points, 1,080-point k-mesh for the density of states, spin-polarised): 42 s on 16 vCPUs (Intel Xeon).", "r²SCAN+SOC single point with density of states (12 atoms, 135 k-points, 1,080-point k-mesh for the density of states): 51 s on 16 vCPUs (AMD EPYC).", "Together these used 7.5 vCPU-hours."]}}